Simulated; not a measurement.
{"step": "Ni(CH2CHCH2)(Cp)* → Ni(CH2CCH2)(Cp)* + H*", "covered_by": "Si*, 18 in the cell, or 15.6 a nm²", "abbreviations": {"Cp": "cyclopentadienyl, C5H5"}, "face": "NiSi₂(111)", "about": "Part of a network of reactions for the thermal atomic layer deposition of NiSi2 on itself. The slab was cut from the crystal at rev-vdW-DF2's lattice (a = 5.437 Å), and is 10.9 Å thick, with its lowest 50% of atoms held and Si outermost. In rev-vdW-DF2 it had the lowest surface energy of 18 endings of 9 low-index faces that aren't polar, each in its smallest cell, at chemical potentials midway between those of the film's equilibria with its two neighbouring solids. In rev-vdW-DF2's tests of this slab with Cl, CO and an adatom, a finer k-mesh than the energies' moved an energy of adsorption by up to 0.02 eV (2.5%), a wider cell (where the site was the same) by 0.009 eV (1.1%), and more held layers by 0.01 eV (1.2%), where the percentages are of those energies' mean size.", "method": "Plane-wave PAW DFT in our DFT code. rev-vdW-DF2 made the structures and vibrations, from starts that learned potentials proposed, and r²SCAN+rVV10, optB88-vdW and RPBE are single points on those structures. optB88-vdW is close kin to rev-vdW-DF2, so their agreement shows little. RPBE has no dispersion, so it binds large fragments too weakly, to the slab and to each other. A star marks what is adsorbed. Energies are electronic, with no zero-point energy unless they say so. PET-MAD ran with D3 dispersion. The slab is Ni36Si72, with its lowest 54 atoms held, in a cell of 1.15 nm² by 32.5 Å, with a dipole correction. Its k-mesh is 2×2 shifted for structures and 3×3 shifted for energies, which are extrapolated from a Gaussian smearing of 0.2 eV. Each energy had a search for lower electronic states. rev-vdW-DF2's also tested for a magnet, and the other methods have spin only where it found one. In a bond or a structure the slab's atoms are marked (s) and the layer's (l), and z is from the slab's highest atom under the layer alone. Atoms count as bonded within 1.22 times the sum of their covalent radii plus 0.1 Å, and hollows of different stacking aren't told apart. Wavenumbers are with the slab held still, so by the reduced mass the stretch of a bond to one of its atoms is too low, by up to about half where that atom is much the lighter. The layer is held still too, so the stretch of a heavy atom's bond to one of its light atoms can be several times too low. The layer serves as the surface. Its atoms stay near their places in the lowest arrangement found in which all touch the slab, and none of the slab's moves by over about 1.8 Å. Each energy is taken against that layer alone. Whatever the equation names is added to the whole layer. Whether such a layer would form, or last at a process's temperature, isn't tested here. Each reactant and product is at its lowest found, in a cell of its own with the whole layer. But Ni(CH2CHCH2)(Cp)* was sought by landing the free molecule, so a lower form may lie behind a barrier. A path may pass through such a form, and the values still count from the given one.", "the_layer_alone_in_rev-vdW-DF2": {"copies_by_their_bonds": {"Si to 1 Ni and 3 Si": 9, "Si to 1 Si": 9}, "contacts_of_bonding_length_between_copies": {"Si–Si": 27}}, "search": "The learned potential PET-MAD began 18 scans and 40 guesses with the bonds half made, and refined the lowest. DFT tried 2 of its lowest paths, and a lower one may exist. Moves between sites are taken to be faster than the step.", "known_errors": ["Against 15 barriers of small molecules on Ru, Rh, Ir and NiAl, derived from measurements (three are those of functionals that match molecular beams, one of them RPBE), the mean absolute error was 0.41 eV (46% of the mean size) in rev-vdW-DF2, 0.50 (55%) in r²SCAN+rVV10, 0.35 (39%) in optB88-vdW and 0.16 (18%) in RPBE. On average rev-vdW-DF2 put the 7 from the gas 0.56 eV (77%) too low, the 5 splittings on the surface 0.29 eV (31%) too low and the 3 recombinations 0.28 eV (22%) too high. In rev-vdW-DF2, 29 differences between them of over 0.2 eV (0.87 on average) were 58% off, and 86% had the right sign. So rev-vdW-DF2 missed our pass mark (0.2 eV and 25%, with differences under 50% off and 85% right in sign). RPBE met it. Trends between faces are barely tested. No measured case had a halogen, a precursor or a large ligand, or was on Mo or a silicide.", "In all 26 whole reactions that were checked against tabulated enthalpies (of metal halides, carbonyls and RuO₄), all four methods put the way from the gaseous precursor to the film too far uphill, by a mean 1.6 to 1.9 eV a molecule (47% to 57% of the mean size). Their spread doesn't show this error, and how it's shared among the steps is unknown.", "That check is of clean faces. Among spectators only two values were checked, water's binding among O on Ru and CO's barrier to burning among O on Rh (with 0.44 of a layer, against the measured 0.5), and the mean absolute error was 0.18 eV (20% of the mean size) in rev-vdW-DF2, 0.33 (37%) in r²SCAN+rVV10, 0.18 (21%) in optB88-vdW and 0.27 (30%) in RPBE. These are too few for a pass.", "A lower arrangement may exist. A fragment that is no step's reactant has seldom had such a start.", "Of 161 random states and tops on covered faces, a search twice as long from another seed found one lower by over 0.1 eV for 29 (18%), by 1.12 eV at most, and only a higher one for 25. It found one for 1 of the 2 that had none.", "In 14 random cases with no spin in the narrower cells, VASP's r²SCAN+rVV10 gave the saddles' heights over their two ends within 0.008 eV of this program's on average (1.0% of their mean size), and 0.04 eV at worst."], "outcome": "On the lowest proposed path DFT couldn't converge this step's saddle, so the barrier is only an estimate, which may be too high or too low. The top is no stationary point: DFT relaxed it with its reacting coordinates held where PET-MAD's path was highest, and with springs on any other bond within the adsorbate that was about to part. ", "in_rev-vdW-DF2": {"apart": {"Ni(CH2CHCH2)(Cp)*": "C to 1 Si", "H*": "H to 1 Si"}, "at_the_top": {"bonds_to_the_slab_Å": {"C5–Si(l)": [1.95]}, "own_bonds_Å": {"Ni1–C2": 2.06, "Ni1–C5": 1.96, "C2–C5": 1.44, "Ni1–H6": 1.54, "Ni1–C7": 2.06, "C5–C7": 1.45, "Ni1–C10": 2.1, "Ni1–C12": 2.1, "C10–C12": 1.43, "Ni1–C14": 2.1, "C12–C14": 1.43, "Ni1–C16": 2.1, "C14–C16": 1.43, "Ni1–C18": 2.09, "C10–C18": 1.43, "C16–C18": 1.43}, "bader_charge_e": -0.26, "bader_charges_e": {"Ni1": 0.6, "C2": -0.13, "C5": -0.6, "C7": -0.13, "C10": -0.09, "C12": -0.1, "C14": -0.1, "C16": -0.09, "C18": -0.12}, "work_function_eV": {"the_layer_alone": 4.77, "with_it": 3.21}, "wavenumbers_cm-1": "454i 19 40 49 57 78 107 161 243 256 270 290 293 387 401 473 564 568 613 686 725 742 789 812 814 816 822 852 869 883 898 955 987 991 994 1037 1038 1108 1171 1242 1245 1319 1324 1406 1406 1413 1439 1666 3019 3022 3114 3115 3127 3135 3144 3152 3161"}}, "notes": ["Ni(CH2CHCH2)(Cp)* is bound differently on the clean face (Ni to 1 Si; C to 1 Si), so the two faces' values are of unlike states.", "Ni(CH2CHCH2)(Cp)* is taken as it lands from the gas, with no full bond from its Ni to the slab. A form with one may be much lower, and may be the one in which it lands on another face.", "The clean face's top is no saddle.", "The two faces' tops are bound in unlike ways, so their difference includes a change of path."], "notes_on_the_results": {"doubts": ["Ni(CH2CHCH2)(Cp)* moves an atom of the slab or the layer by 1.41 Å, so it doesn't simply lie on the face as that was cut.", "The top moves an atom of the slab or the layer by 1.25 Å, so it doesn't simply lie on the face as that was cut."]}, "run_times": ["a search for a fragment's layers with the learned potential PET-MAD (129 atoms): 3,088 s on 16 vCPUs (AMD EPYC).", "anneals by molecular dynamics, and relaxations with a learned potential, and not DFT (126 atoms): 99 s on one shared H100.", "relaxations with a learned potential, and not DFT (126 atoms): 1 s on one shared H100.", "rev-vdW-DF2 relaxation of a slab in our DFT code, 2 runs (126 atoms): 89 to 162 s each on 16 vCPUs (AMD EPYC, Intel Xeon).", "rev-vdW-DF2 single point on a slab in our DFT code, with a search for lower electronic states, 4 runs (126 to 145 atoms): 61 to 1,053 s each on 16 vCPUs (AMD EPYC, Intel Xeon).", "a search for a fragment's poses with the learned potential PET-MAD (145 atoms): 1,147 s on 16 vCPUs (AMD EPYC).", "a search for a step's saddles with the learned potential PET-MAD (145 atoms): 4,452 s on 16 vCPUs (Intel Xeon).", "rev-vdW-DF2 search for a saddle and its ends in our DFT code, with the learned potential PET-MAD choosing the steps (145 atoms): 12,053 s on 16 vCPUs (AMD EPYC).", "r²SCAN+rVV10 single point on a slab in our DFT code, with a search for lower electronic states, 2 runs (126 to 145 atoms): 257 to 431 s each on 16 vCPUs (AMD EPYC, Intel Xeon).", "optB88-vdW single point on a slab in our DFT code, with a search for lower electronic states, 2 runs (126 to 145 atoms): 78 to 178 s each on 16 vCPUs (AMD EPYC, Intel Xeon).", "RPBE single point on a slab in our DFT code, with a search for lower electronic states, 2 runs (126 to 145 atoms): 45 to 84 s each on 16 vCPUs (AMD EPYC, Intel Xeon).", "rev-vdW-DF2 force constants of an adsorbate by finite differences in our DFT code, 4 runs (145 atoms): 851 to 1,834 s each on 16 vCPUs (AMD EPYC, Intel Xeon)."]}